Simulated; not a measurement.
{"material": "amorphous Ge₃₆Sb₃₁Te₃₃", "nominal_atomic_percent": {"Ge": 36.0, "Sb": 31.0, "Te": 33.0}, "how_its_cells_were_made": "A learned potential (a NEP) cooled 6 melts of about 100 atoms (starting temperature 1200 K) at 0.7 K/ps, under 0.3 GPa, and another, PET-MAD, annealed them. VASP, in r²SCAN+rVV10 without spin, then relaxed each glass's atoms and volume at 0 K. The melts were cooled under a load, which was chosen to bring six trial glasses near their measured densities. So fast a quench leaves more disorder than a real glass has, and the composition may really crystallise or unmix.", "cell": "Number 2 of 6. One cell's values scatter about the glass's.", "atoms_in_the_cell": {"Ge": 37, "Sb": 32, "Te": 34}, "structure": {"method": "A learned potential's quench, last relaxed in r²SCAN+rVV10 by our DFT code.", "cubic_cell_side_angstrom": 14.671, "positions_angstrom": {"Ge": [[0.35, 8.92, 8.4], [11.56, 5.18, 12.12], [12.86, 6.54, 10.38], [6.01, 2.26, 13.8], [13.41, 10.04, 0.1], [13.53, 6.79, 1.05], [4.31, 1.87, 12.07], [3.22, 14.28, 1.5], [2.83, 1.98, 0.84], [12.19, 2.28, 2.59], [2.1, 1.68, 13.16], [4.98, 3.2, 1.09], [2.23, 1.97, 7.2], [6.74, 6.84, 10.9], [4.16, 2.87, 4.64], [5.29, 9.13, 13.89], [6.1, 7.2, 0.76], [9.64, 8.14, 9.02], [10.04, 6.59, 13.54], [14.2, 10.49, 10.17], [9.5, 6.11, 5.77], [3.41, 10.51, 0.11], [5.15, 14.27, 6.79], [1.43, 11.03, 11.68], [6.56, 5.73, 8.25], [5.57, 13.29, 13.05], [12.31, 12.74, 3.93], [2.78, 9.45, 8.28], [5.45, 14.64, 10.98], [8.07, 5.65, 0.01], [9.08, 0.7, 3.65], [3.76, 10.67, 2.55], [13.19, 12.61, 9.33], [10.42, 6.31, 3.15], [4.28, 5.52, 1.56], [3.4, 12.92, 14.12], [11.98, 14.26, 10.75]], "Sb": [[6.36, 2.34, 3.2], [1.02, 3.65, 1.87], [1.33, 4.14, 12.14], [4.46, 3.53, 7.22], [10.15, 10.66, 9.97], [11.37, 11.81, 7.59], [13.13, 1.34, 12.49], [3.94, 13.46, 9.13], [14.0, 14.05, 14.48], [5.74, 14.3, 2.36], [3.88, 10.52, 10.49], [6.5, 11.29, 2.81], [5.85, 8.32, 5.32], [3.14, 8.71, 4.37], [9.86, 3.33, 10.9], [1.77, 0.71, 9.47], [3.09, 0.45, 5.2], [0.03, 6.83, 6.65], [14.57, 2.97, 6.2], [12.99, 0.63, 6.62], [7.25, 0.01, 14.62], [1.4, 13.7, 12.52], [7.02, 12.31, 6.28], [0.39, 13.59, 7.72], [1.54, 5.18, 8.5], [2.75, 4.97, 3.79], [2.11, 12.66, 3.32], [12.03, 8.71, 4.84], [14.28, 11.53, 2.24], [9.68, 13.69, 12.11], [7.97, 0.2, 10.0], [6.92, 11.0, 12.76]], "Te": [[11.07, 14.27, 2.03], [8.24, 11.4, 0.54], [6.64, 1.71, 7.26], [10.7, 10.71, 3.31], [3.24, 10.94, 6.18], [10.63, 2.61, 4.79], [12.43, 12.05, 13.34], [3.81, 7.16, 7.68], [11.16, 1.3, 8.88], [6.78, 5.65, 5.42], [4.32, 7.81, 11.83], [7.35, 8.37, 2.78], [3.9, 4.04, 10.67], [9.47, 8.79, 6.33], [7.53, 12.13, 9.16], [8.69, 8.32, 12.14], [12.35, 9.05, 11.38], [12.94, 5.32, 3.28], [13.62, 10.53, 6.37], [11.02, 7.97, 0.87], [6.99, 8.53, 8.78], [0.81, 7.08, 10.61], [8.99, 4.29, 2.03], [2.06, 5.87, 0.21], [9.16, 14.11, 6.03], [12.28, 6.2, 7.79], [13.19, 4.32, 13.95], [1.28, 9.35, 13.73], [7.33, 4.2, 12.6], [14.26, 3.42, 9.84], [10.43, 1.54, 13.36], [9.1, 4.72, 8.31], [14.57, 8.83, 2.99], [14.55, 1.32, 3.79]]}}, "density": {"method": "The volume that VASP's r²SCAN+rVV10 gave after the learned potential's quench.", "known_error": "It was about 4% under the measured density in 32 chalcogenide glasses and films.", "g_per_cm3": 5.74}, "thermal_conductivity": {"method": "Calculated by the harmonic theory of Allen and Feldman, in r²SCAN+rVV10 without spin, by our plane-wave PAW DFT code. That relaxed the cell's atoms again at its volume, to 0.003 eV/Å, and found its force constants by perturbation theory, at 300 eV and Γ. They were interpolated to 4×4×4 wavevectors. The long-ranged forces of the Born charges are left out in this cell, where the filled and empty levels at that k-point, which may be a defect's, lie within 0.5 eV, and the levels there are smeared by 0.05 eV. A mode's diffusivity sums its couplings to the others by the heat flux, and we gave that sum's delta function a Gaussian's standard deviation of 0.32 meV, which is four spacings of the lower half of the modes. The modes have Bose–Einstein statistics, and the structure is frozen at every temperature. Anharmonicity, the long free paths of sound waves, any electrons' heat and a film's interfaces are left out.", "known_error": "It usually reads low, and it failed its check on changes. For about 35 chalcogenide glasses and films at room temperature, it gave a median of about 0.75 of the measured value, and 0.6 to 1.15 for eight in ten. Most bulk selenides read about 0.7, as did Ge₂Sb₂Te₅, the best-measured film, while one laboratory's films and two Te-rich glasses mostly read high. It followed the changes among bulk Ge–Ga–Se glasses, but among like tellurides it did worse than assuming none. Other temperatures are unchecked, and many such glasses soften or crystallise below 600 K.", "at_300_k_w_per_m_k": 0.164, "along_x_y_and_z_at_300_k_w_per_m_k": [0.157, 0.173, 0.162], "by_temperature_w_per_m_k": {"100 K": 0.152, "150 K": 0.159, "200 K": 0.162, "250 K": 0.163, "300 K": 0.164, "400 K": 0.165, "500 K": 0.165, "600 K": 0.165}}, "run_times": ["r²SCAN+rVV10 relaxation, perturbation theory and Allen–Feldman sums in our DFT code (103 atoms): 1,474 s on 16 vCPUs (AMD EPYC)."]}